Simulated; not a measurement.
{"formula": "Y2PdGa", "space_group": "Amm2", "property": "optical response and colour of a metal", "method": {"name": "r²SCAN", "program": "dft", "known_error": "In our tests on 21 metals, its reflectance near 633 nm missed the measured one by 4 percentage points in the median, but by 19 to 28 in copper, TiN and AuAl₂, and in an earlier test by 38 in VN."}, "notes": ["The spectrum is that of independent particles, without local fields or spin–orbit coupling. The free electrons' damping isn't calculated, but taken as 0.1 eV. The transitions between bands are smeared by 0.1 eV, and their lifetimes, which would smooth peaks and dips, are left out.", "A reflectance is a flat surface's at normal incidence, and the colour is that of its mirror reflection in daylight. They and ε are means over polarisations. The film is free-standing and has that mean ε, and the sunlight is AM1.5G. The sphere is far smaller than the wavelength, and a value for a range is a mean over photon energy.", "The lowest plasmon is taken as the first energy at which ε₁ rises through zero with an ε₂ under 2, or under 5 if that zero is sharp. The strongest peak of energy loss can lie far higher. Over 8 eV ε₁ often grazes zero, so the plasmon can be many eV wide, and another zero could have counted. Its energy hasn't been tested against measurement."], "values": {"unscreened_plasma_energy_of_free_electrons_eV": 3.03, "least_unscreened_plasma_energy_over_polarisations_eV": 2.12, "polarisation_of_plasmon_and_onset": "along b", "lowest_plasmon_eV": 13.03, "interband_onset_eV": null, "reflectance_percent": {"450 nm": 42, "550 nm": 55, "633 nm": 54, "650 nm": 53}, "permittivity_at_633_nm": {"ε1": -2.8, "ε2": 16}, "interband_ε2": {"0.5 eV": 58, "0.75 eV": 52, "1 eV": 43, "1.25 eV": 28, "1.5 eV": 19, "2 eV": 16, "3 eV": 6.6, "5 eV": 7.6}, "plasmonic_quality_−ε1/ε2_at_633_nm": 0.17, "colour_CIELAB": {"L*": 79, "a*": -4, "b*": 12, "C*": 13}, "sunlight_absorbed_by_an_opaque_piece_percent": 42, "daylight_through_a_10_nm_film_percent": 33, "width_of_hyperbolic_range_eV": 0.0, "absorption_of_a_small_sphere_in_water_um2_per_um3": {"400 to 700 nm": 26, "700 to 1350 nm": 6.3}, "mean_interband_ε2_from_800_to_2500_nm": 39}, "structure": {"cell": {"a": 4.469, "b": 3.745, "c": 11.031}, "sites": [["Y", "2a", 0, 0, 0], ["Y", "2b", 0.5, 0, 0.2809], ["Pd", "2a", 0, 0, 0.7136], ["Ga", "2b", 0.5, 0, 0.5618]], "relaxed_in": "r²SCAN", "starting_structure": "a calculated one from the Open Quantum Materials Database"}, "ground_state": {"method": "r²SCAN", "program": "dft", "energy_above_hull_meV_per_atom": 46, "magnetic_order": "none"}, "notes_on_the_results": {"notes": ["The free electrons' plasma energy is 3.03 eV (2.4 along a, 4.2 along b and 2.1 along c). The plasmon is given for light polarised along b, where the crystal conducts best. That polarisation's ε₁ first rises through zero at 1.79 eV, but with an ε₂ of 14 that is too damped to count as a plasmon. The lowest zero that is sharp, or has little loss, is the plasmon at 13.03 eV.", "Up to 8 eV, the mean ε₂ of the transitions between bands has a local peak of 9.5 at 3.8 eV. For light polarised along b, the ε₂ of the transitions between bands is already over 1 at 0.3 eV, the lowest energy that is looked at, so no onset is given. A clear window, in which it stays under 1 just above the plasmon, is looked for only where the plasmon lies under 5 eV.", "The absorption of a small sphere of it in water has no strong, clear peak between 0.5 and 5 eV, but rises to 61 μm² per μm³ by 5 eV. The sphere's plasmon needs ε₁ near −3.5 and a small ε₂.", "From 3.84 eV to 5.45 eV, ε₁ is negative for one polarisation and positive for another, and that is the widest of several such stretches. But to count as hyperbolic it has to be larger in size than ε₂ in both, and no such range is 0.05 eV wide. Within that stretch it comes nearest at 4.69 eV, where ε is −0.02 + 8.2i along a, −1.1 + 7.4i along b and 1.1 + 7.2i along c."]}, "run_times": {"this_property": ["r²SCAN single point with independent-particle optics (4 atoms, 648 k-points, 324-point k-mesh for the optics, 69 bands, k·p interpolation between the k-points): 52 s on 4 vCPUs (AMD EPYC)."]}}